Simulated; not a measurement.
{"formula": "Sr8Ag2N", "space_group": "C2/m", "property": "Bader charges", "method": {"name": "r²SCAN+rVV10, with Bader's analysis of the density", "program": "our DFT code", "known_error": "In our tests on over 100 crystals, our DFT code's and VASP's mean charges of an element differed by 0.01 e in the median, and by about 0.3 e at most, in perchlorates, where our DFT code's match a calculation with all the electrons."}, "notes": ["Sites are numbered by element in the order of the structure's list, and are given only where an element's atoms differ by 0.05 e or more.", "A Bader charge is not an oxidation state: in a salt it's usually smaller, and in an alloy it also counts how the atoms share the space.", "Our own script averages the atoms' charges, and gives any maximum of the density on a bond between two like atoms of a non-metal or metalloid to those atoms."], "caution": "Some of these results are doubtful; see the notes after them.", "structure": {"cell": {"a": 14.301, "b": 7.539, "c": 8.116, "beta": 90.42}, "sites": [["Sr", "4i", 0.1869, 0, 0.9048], ["Sr", "4i", 0.3048, 0, 0.4063], ["Sr", "8j", 0.0365, 0.2358, 0.2185], ["Ag", "4i", 0.098, 0, 0.5373], ["N", "2a", 0, 0, 0]], "relaxed_in": "r²SCAN+rVV10", "starting_structure": "a calculated one from the Alexandria database"}, "values": {"mean_charges_e": null}, "ground_state": {"method": "r²SCAN+rVV10", "program": "our DFT code", "energy_above_hull_meV_per_atom": 58, "magnetic_order": "ferromagnetic", "kind_of_order_is_decided_in_this_method": false}, "notes_on_the_results": {"notes": ["A run for this analysis departs from the ground state's: a moment differs by 1.71 μB. So one of the two isn't converged, or they are in different states. For that reason its figures, which follow, don't count as the crystal's values.", "Bader charges, in e, as each element's mean: Sr +0.73, Ag −1.90 and N −2.07.", "Where an element's atoms differ, their charges by site are: Sr1 +0.82, Sr2 +0.81 and Sr3 +0.65.", "The atoms' regions have mean volumes, in Å³, of: Sr 38.6, Ag 52.7 and N 23.3.", "The remaining notes are on the crystal's structure and ground state.", "The magnetic order is undecided, since no order with opposed spins was tried. DFT often gives a metal weak moments that the real one lacks, so this one's may not be real."]}, "run_times": {"this_property": ["Our DFT code, r²SCAN+rVV10 single point with Bader charges (11 atoms, 240 k-points, spin-polarised): 11 min on 16 vCPUs (AMD EPYC)."]}}